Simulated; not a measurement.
{"formula": "CuScSe2", "space_group": "P3m1", "property": "elastic stiffness", "method": {"name": "r²SCAN, from the stresses under strains of about 1% with the atoms relaxed, at 0 K", "program": "dft", "known_error": "In our tests of r²SCAN on semiconductors and insulators without moments, the bulk modulus was typically 6% from the measured one (167 crystals), and the shear modulus 4%, mostly too high (57)."}, "notes": ["The constants are the independent ones, in Voigt's notation, with x along a and y in the plane of a and b.", "The first three moduli are a polycrystal's, as Hill's means of Reuss's and Voigt's bounds, and they give the sound speeds and the Debye temperature. The hydrostatic bulk modulus is a single crystal's, in the limit of zero pressure. The minimum conductivity is Cahill's estimate of what vibrations alone would carry in the same solid fully disordered, at high temperature, and isn't the crystal's.", "An elastically stable crystal can still have unstable vibrations.", "The remaining notes are on the crystal's structure and ground state.", "r²SCAN puts Cu's and Ag's filled d levels too high, so such a compound's gap is typically 0.6 to 1.1 eV too narrow, and can close."], "values": {"bulk_modulus_GPa": 76.2, "shear_modulus_GPa": 32.1, "young_modulus_GPa": 84.4, "poisson_ratio": 0.32, "elastically_stable": true, "elastic_constants_GPa": {"C11": 130, "C12": 53.8, "C13": 48.6, "C33": 125, "C44": 25.5, "C14": 6.2}, "density_g_per_cm3": 5.29, "hydrostatic_bulk_modulus_GPa": 76.1, "bulk_modulus_bounds_GPa": [76.1, 76.2], "shear_modulus_bounds_GPa": [30.9, 33.3], "universal_anisotropy_index": 0.39, "bulk_over_shear_modulus": 2.37, "young_moduli_along_x_y_z_GPa": [97.0, 97.0, 98.9], "linear_compressibilities_along_x_y_z_per_TPa": [4.19, 4.19, 4.75], "longitudinal_sound_speed_km_per_s": 4.74, "transverse_sound_speed_km_per_s": 2.46, "mean_sound_speed_km_per_s": 2.76, "debye_temperature_K": 298, "minimum_lattice_thermal_conductivity_W_per_m_K": 0.71}, "measured": ["Measured on CuScSe2 (trigonal, P-3): density 5.39 g/cm³ (X-ray)."], "structure": {"cell": {"a": 3.916, "c": 6.296}, "sites": [["Cu", "1a", 0, 0, 0], ["Sc", "1b", "1/3", "2/3", 0.3947], ["Se", "1a", 0, 0, 0.6207], ["Se", "1c", "2/3", "1/3", 0.1353]], "relaxed_in": "r²SCAN", "starting_structure": "a calculated one from the Materials Project"}, "ground_state": {"method": "r²SCAN", "program": "dft", "energy_above_hull_meV_per_atom": 12, "magnetic_order": "none"}, "notes_on_the_results": {"notes": ["The remaining notes are on the crystal's structure and ground state.", "The crystal lies 12 meV per atom above another structure of this formula, one from the Materials Project in space group C2/m."]}, "run_times": {"this_property": ["r²SCAN relaxation in a fixed cell for the elastic constants, 4 runs (4 atoms, 756 k-points): from 16 s to 20 s (both of those: 4 steps) on 16 vCPUs, summing to 73 s.", "r²SCAN relaxation in a fixed cell for the elastic constants (4 atoms, 756 k-points, 1 step): 11 s on 4 vCPUs (AMD EPYC).", "Together these used 20 vCPU-minutes."]}}